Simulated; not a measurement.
{"formula": "MgAl2B28", "space_group": "Cm", "property": "spin–orbit splittings at the band edges", "method": {"name": "r²SCAN with spin–orbit coupling", "program": "dft", "known_error": "In our tests on 11 semiconductors with no atom heavier than tellurium, r²SCAN's split-off energies were typically 5% under the measured ones (in Carrier and Wei, arXiv:cond-mat/0403409), while its gaps are usually too narrow, and its spin splittings have had only one test against measurement (Sakano et al., arXiv:1205.3005)."}, "notes": ["The bands, and so the gap, were made self-consistent with spin–orbit coupling, with no atom moved.", "Coordinates of k are in the reciprocal axes of the conventional cell."], "values": {"r²SCAN_gap_without_the_coupling_eV": 0.61, "r²SCAN_gap_with_the_coupling_eV": 0.61, "valence_top_at": "near k = (0.26, 1, −0.14)", "conduction_bottom_at": "near k = (0.72, 0, −0.4)", "valence_spin_splitting_meV": 0, "conduction_spin_splitting_meV": 0}, "structure": {"cell": {"a": 9.918, "b": 10.233, "c": 5.872, "beta": 125.71}, "sites": [["Mg", "2a", -0.0014, 0, -0.0022], ["Al", "2a", 0.2778, 0, 0.8629], ["Al", "2a", 0.6148, 0, 0.7989], ["B", "4b", 0.0289, 0.1848, 0.6207], ["B", "4b", 0.0305, 0.1851, 0.3125], ["B", "4b", 0.0442, 0.3356, 0.4803], ["B", "4b", 0.1902, 0.3383, 0.1341], ["B", "4b", 0.2024, 0.1873, 0.298], ["B", "4b", 0.2031, 0.1881, 0.9866], ["B", "4b", 0.2441, 0.403, 0.6787], ["B", "4b", 0.3183, 0.3324, 0.5075], ["B", "4b", 0.3201, 0.3302, 0.0101], ["B", "4b", 0.3422, 0.0852, 0.2818], ["B", "4b", 0.3903, 0.417, 0.3297], ["B", "4b", 0.4104, 0.172, 0.5983], ["B", "4b", 0.4171, 0.1737, 0.1087], ["B", "4b", 0.4847, 0.0996, 0.9223]], "relaxed_in": "r²SCAN", "starting_structure": "a calculated one from the Alexandria database"}, "ground_state": {"method": "r²SCAN", "program": "dft", "energy_above_hull_meV_per_atom": 22, "magnetic_order": "none"}, "notes_on_the_results": {"notes": ["Without the coupling, neither edge is a threefold level that lies clear of the other bands, so no split-off energy is given.", "Spins at the valence edge: the band's two branches lie within 1 meV of each other. The edge lies 0.177 Å⁻¹ from the zone-boundary point k = (0, 1, 0), where time reversal makes them meet, and 13 meV higher than the band there. That is more than the splitting, so the edge has been moved by something else, and no linear coefficient describes it.", "Spins at the conduction edge: the band's two branches lie within 1 meV of each other. The edge lies 0.181 Å⁻¹ from the zone-boundary point k = (1, 0, −0.5), where time reversal makes them meet, and 3.8 meV lower than the band there. That is more than the splitting, so the edge has been moved by something else, and no linear coefficient describes it.", "The remaining notes are on the crystal's structure and ground state.", "The crystal lies 22 meV per atom above another structure of this formula, one from the Materials Project in space group P1.", "At its size, the gap in r²SCAN is typically 20 to 40% too narrow, by our tests, and can be under half the real one."]}, "run_times": {"this_property": ["r²SCAN+SOC single point with band energies (31 atoms, 75 k-points, with a search for the band edges over many further k-points): 86 s on 16 vCPUs (AMD EPYC)."]}}